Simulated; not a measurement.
{"formula": "ScHf2NiIr2Al3", "space_group": "Amm2", "property": "plasma frequency and Fermi velocity", "method": {"name": "r²SCAN", "program": "The DFT code and BoltzTraP2 26.3.1", "known_error": "In our tests on 28 metals, its plasma frequencies missed the measured ones by 13% in the median and were mostly too high, most of all in the magnets Fe and FeSn, at 1.7 and 2.6 times the measured."}, "notes": ["BoltzTraP2 interpolated the bands from 240 irreducible k-points. The sums over the Fermi surface are at 300 K, without spin–orbit coupling. The plasma frequency is Drude's, unscreened. All electrons are taken to have one mean free path λ, which isn't calculated. Correlations that make electrons heavier are left out."], "structure": {"cell": {"a": 3.359, "b": 12.356, "c": 7.141}, "sites": [["Sc", "2a", 0, 0, 0], ["Hf", "4d", 0, 0.2012, 0.3957], ["Ni", "2a", 0, 0, 0.5895], ["Ir", "4e", 0.5, 0.1696, 0.0988], ["Al", "2b", 0.5, 0, 0.343], ["Al", "4e", 0.5, 0.123, 0.7222]], "relaxed_in": "r²SCAN", "starting_structure": "a calculated one from the Open Quantum Materials Database"}, "values": {"plasma_frequency_eV": 3.76, "rms_fermi_velocity_1e5_m_per_s": 4.39, "resistivity_times_mean_free_path_1e-16_ohm_m2": 16.4, "lowest_plasma_frequency_eV": 2.39, "highest_plasma_frequency_eV": 5.48, "resistivity_times_mean_free_path_along_best_axis_1e-16_ohm_m2": 8.21, "resistivity_times_mean_free_path_along_worst_axis_1e-16_ohm_m2": 36.7}, "ground_state": {"method": "r²SCAN", "program": "dft", "energy_above_hull_meV_per_atom": 28, "magnetic_order": "none"}, "notes_on_the_results": {"notes": ["The plasma frequency is 5.48 eV along a, 2.61 along b and 2.39 along c, with a root mean square of 3.76. On their own k-mesh, these sums have 0.46 states per eV and atom at the Fermi level.", "The resistivity times λ is 8.21 × 10⁻¹⁶ Ω m² along a, 29.7 along b and 36.7 along c, with a harmonic mean of 16.4."]}, "run_times": {"this_property": ["r²SCAN single point with band energies (9 atoms, 288 k-points, bands at 96 k-points): 32 s on 4 vCPUs (AMD EPYC).", "r²SCAN single point with band energies, 2 runs (9 atoms, 288 k-points): 21 s (bands at 240 k-points) and 22 s (bands at 320 k-points) on 16 vCPUs (AMD EPYC).", "BoltzTraP2, band interpolation and Boltzmann transport, 2 runs (9 atoms, 6 bands): 4 s (96 irreducible k-points) and 4 s (240 irreducible k-points) on 4 vCPUs (AMD EPYC).", "Together these used 14 vCPU-minutes."]}}